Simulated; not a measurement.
{"material": "amorphous SiO₂/largely crystalline HfO₂ with an oxide layer of 50% Be and 50% In", "family": "dipole layers between amorphous silica and largely crystalline hafnia", "design": {"dopant": "Be", "codopant": "In", "share": 50}, "added_cations_1e14_per_cm2": {"Be": 3.63, "In": 3.63}, "method": "Learned potentials made this structure. NEP89 quenched the two films, and PET-MAD relaxed them, and then, with every mass set to 25 u, melted the middle of the stack at 5000 K, held it at 3200 K for 4.5 ps, cooled it to 1400 K in 9 ps and then to 100 K, and relaxed it. r²SCAN at 500 eV (PAW, Γ point, dipole correction) then relaxed it for up to 12 steps, towards 0.12 eV/Å. Atoms tagged 0 stayed where the potentials put them, and those tagged 2 moved as one body. The undoped stacks' and crystalline oxides' values were calculated beforehand in the DFT code, with the same PAW files. A threshold shift is the vacuum step of a blank, which is the same stack with a layer of HfO₂, less this stack's.", "check_against_measurements": "This method missed its check: for six elements, differences between mean shifts were 0.32 V off, where 0.25 was allowed and predicting no change gives 0.44. That supports a large change's direction, and not its size. The other quantities are unchecked. No measured shift was compared for Be. No measured shift was compared for In.", "limits": "There is no silicon channel, gate metal or fixed charge, and the layer was put at the interface by hand. The potentials have no explicit long-range electrostatics. PET-MAD's energies favour large dipoles more than r²SCAN's do, so it probably exaggerates differences between layers. The slab's free faces can set its gap. The melt's height is fixed by an assumed volume for each oxide, which the added thickness mostly repeats.", "note": "This is one small glass. Its step scatters from glass to glass by 0.6 to 1.2 V, depending on the layer, so only the mean of many is a prediction. A state's shares are as the DFT code divides it among the atoms, and another division would give other shares.", "zero_of_the_shifts": "The blank only adds HfO₂ to HfO₂, which should shift nothing, yet its vacuum step lies 0.26 ± 0.05 V from that of the stack with no layer, for an unknown cause. So the zero of these shifts is unsure by about that much, and those from the blank were mostly more negative than the measured ones. This layer's mean shift is negative from the blank and positive from the stack with no layer, so the calculation doesn't show which way it moves a threshold.", "threshold_shift_of_all_cells_V": {"mean": -0.078, "standard_error": 0.077, "cells": 125, "mean_from_the_stack_with_no_layer": 0.182}, "r2SCAN": {"vacuum_step_hafnia_less_silica_eV": -1.797, "slab_gap_eV": 2.642, "highest_filled_state_shares": {"Si": 0.03, "O": 0.95, "Hf": 0.0, "In": 0.0, "Be": 0.01}, "lowest_empty_state_shares": {"Si": 0.02, "O": 0.51, "Hf": 0.05, "In": 0.4, "Be": 0.01}, "threshold_shift_V": 0.636, "largest_force_left_eV_per_angstrom": 0.089, "dopants": {"Be": {"effective_coordination_number": 3.36, "oxygen_bond_angstrom": 1.594, "share_of_its_oxygens_on_Si": 0.38, "share_of_its_oxygens_on_Hf": 0.62}, "In": {"effective_coordination_number": 4.41, "oxygen_bond_angstrom": 2.143, "share_of_its_oxygens_on_Si": 0.5, "share_of_its_oxygens_on_Hf": 0.62}}, "Si_O_Si_bridges": 43, "oxygens_on_one_Si": 10, "O_O_bonds": 0}, "structure_from_the_learned_potentials": {"cell_angstrom": [10.5, 10.5, 29.0], "elements": "Si Si O O Si O Si O Si Si O O O O O O Si O O Si O O Si O O O O O Si O O O O Si O O Si Si O O Si O Si Si O O Si Si O O O O O O Si O O O O O O O Si O O Si O Si Si O O Si O O O O O O Hf O Hf O O O Hf O O O O O O O Hf O O Hf O O O Hf O Hf Hf Hf Hf O Hf O Hf Hf O Hf O O O O O Hf O O Hf Hf O O Hf Hf O O O O O O O O O Hf Hf O O O Hf O Hf Hf O O In O O In O O In Be O In Be Be O Be O O", "tags": "010100001110000111011110010011111110011000011100010101100011100111101110222111122111211111221222111121221221211221212112212121111211122211211112111111111111111111", "positions_angstrom": [[4.026, 0.804, 6.327], [8.344, 3.734, 11.84], [7.85, 9.579, 5.481], [7.927, 6.604, 9.918], [6.425, 9.243, 6.239], [7.815, 1.216, 8.695], [9.622, 6.257, 6.156], [5.628, 2.714, 8.974], [5.406, 7.729, 11.569], [1.884, 3.278, 10.433], [0.473, 4.048, 14.303], [0.784, 2.546, 5.636], [5.471, 4.987, 5.687], [0.204, 5.222, 5.456], [9.85, 6.064, 7.775], [5.567, 7.633, 9.916], [6.838, 1.992, 9.797], [1.96, 6.49, 13.429], [6.724, 6.075, 7.748], [6.437, 6.398, 9.303], [0.618, 4.27, 9.985], [3.382, 3.867, 10.229], [0.477, 2.928, 13.125], [9.876, 7.841, 5.809], [8.093, 5.905, 5.647], [5.47, 9.304, 11.976], [2.8, 4.302, 5.575], [1.184, 4.244, 7.649], [8.144, 6.668, 11.525], [6.122, 1.135, 11.0], [1.428, 6.622, 9.037], [1.92, 1.822, 9.682], [7.148, 3.721, 12.926], [4.681, 4.007, 9.268], [5.669, 5.101, 9.909], [3.598, 0.368, 7.86], [8.024, 10.09, 8.604], [1.418, 8.121, 9.8], [6.72, 6.952, 12.222], [4.524, 2.376, 6.171], [1.084, 0.961, 5.939], [5.212, 10.276, 5.855], [9.383, 9.387, 6.051], [9.462, 9.102, 10.968], [9.612, 2.853, 12.305], [3.577, 0.752, 12.092], [1.238, 4.073, 6.037], [2.177, 0.593, 8.649], [4.113, 4.438, 7.828], [5.722, 4.935, 14.818], [6.049, 7.687, 5.84], [1.938, 7.933, 11.277], [2.629, 0.649, 5.458], [8.155, 9.619, 10.148], [7.173, 4.382, 14.414], [6.734, 9.429, 7.841], [9.28, 9.691, 7.656], [1.032, 0.646, 7.527], [7.8, 3.126, 10.457], [1.709, 3.209, 12.078], [2.046, 9.554, 9.261], [10.432, 10.447, 5.358], [4.257, 4.004, 6.27], [5.427, 0.888, 13.689], [8.873, 5.266, 11.822], [10.178, 0.11, 13.406], [10.178, 10.277, 11.81], [0.467, 5.274, 8.669], [5.158, 0.389, 12.112], [9.052, 7.922, 12.04], [10.328, 8.436, 9.823], [6.55, 6.152, 6.154], [5.528, 9.728, 22.83], [7.993, 8.309, 21.488], [2.978, 9.852, 22.944], [0.828, 1.348, 13.636], [4.2, 2.97, 19.084], [0.247, 1.131, 20.906], [2.836, 2.89, 17.503], [0.001, 9.88, 22.987], [9.829, 1.306, 22.634], [4.334, 6.368, 18.926], [0.211, 8.169, 20.89], [1.444, 1.29, 17.21], [9.596, 4.643, 22.501], [9.621, 4.345, 16.764], [9.16, 1.189, 17.203], [9.342, 6.437, 18.528], [3.995, 8.642, 17.762], [0.251, 4.774, 20.813], [3.089, 6.51, 22.871], [8.017, 4.457, 21.317], [5.504, 1.389, 18.763], [0.593, 2.968, 22.78], [8.462, 6.335, 22.962], [6.749, 9.914, 21.261], [4.19, 6.94, 12.17], [1.763, 4.712, 17.346], [5.477, 4.788, 20.918], [2.818, 6.487, 17.635], [5.557, 1.253, 21.025], [5.562, 8.003, 18.772], [4.232, 8.192, 22.382], [1.922, 2.964, 21.255], [1.54, 7.844, 14.877], [2.745, 8.219, 20.968], [1.634, 9.915, 21.337], [6.671, 1.094, 17.048], [4.284, 1.006, 22.635], [0.046, 1.221, 18.724], [1.37, 6.544, 19.138], [9.654, 7.984, 22.539], [0.402, 6.395, 22.843], [5.462, 8.266, 20.757], [2.823, 4.757, 21.027], [7.503, 3.035, 15.352], [5.81, 1.696, 23.642], [5.498, 4.624, 18.894], [9.483, 3.025, 18.949], [8.68, 2.915, 23.343], [6.958, 6.284, 21.444], [0.082, 4.734, 18.592], [8.068, 0.825, 21.913], [1.504, 2.893, 19.181], [4.352, 4.893, 22.536], [8.166, 2.991, 17.319], [7.495, 9.438, 15.478], [1.427, 9.916, 19.1], [1.539, 8.129, 17.077], [3.508, 2.97, 22.705], [9.573, 8.758, 16.915], [6.837, 6.337, 19.441], [8.811, 0.743, 13.832], [5.581, 6.722, 22.818], [2.762, 1.101, 21.113], [1.716, 6.419, 21.273], [7.979, 9.908, 17.478], [9.309, 9.926, 19.107], [6.04, 4.248, 23.322], [3.963, 1.003, 17.516], [2.574, 10.021, 17.245], [7.175, 7.902, 17.612], [10.491, 8.224, 18.604], [6.87, 2.762, 22.403], [2.613, 9.809, 15.214], [6.865, 5.062, 17.321], [8.844, 7.938, 15.053], [6.772, 2.943, 18.877], [8.364, 5.48, 14.657], [2.523, 4.804, 14.587], [3.002, 2.866, 15.262], [3.024, 6.559, 15.662], [7.091, 0.944, 14.833], [5.61, 4.931, 16.299], [10.476, 6.64, 15.293], [3.089, 1.08, 14.065], [2.712, 7.047, 12.169], [7.758, 6.432, 18.113], [6.434, 10.013, 19.153], [9.824, 5.11, 15.292], [0.072, 9.218, 14.192], [4.342, 4.547, 17.117]]}, "structure_after_r2SCAN": {"cell_angstrom": [10.5, 10.5, 29.0], "elements": "Si Si O O Si O Si O Si Si O O O O O O Si O O Si O O Si O O O O O Si O O O O Si O O Si Si O O Si O Si Si O O Si Si O O O O O O Si O O O O O O O Si O O Si O Si Si O O Si O O O O O O Hf O Hf O O O Hf O O O O O O O Hf O O Hf O O O Hf O Hf Hf Hf Hf O Hf O Hf Hf O Hf O O O O O Hf O O Hf Hf O O Hf Hf O O O O O O O O O Hf Hf O O O Hf O Hf Hf O O In O O In O O In Be O In Be Be O Be O O", "tags": "010100001110000111011110010011111110011000011100010101100011100111101110222111122111211111221222111121221221211221212112212121111211122211211112111111111111111111", "positions_angstrom": [[4.026, 0.804, 6.327], [8.422, 3.65, 11.765], [7.85, 9.579, 5.481], [7.962, 6.503, 9.906], [6.425, 9.243, 6.239], [7.815, 1.216, 8.695], [9.622, 6.257, 6.156], [5.628, 2.714, 8.974], [5.491, 7.695, 11.568], [1.892, 3.273, 10.415], [0.5, 3.835, 14.255], [0.784, 2.546, 5.636], [5.471, 4.987, 5.687], [0.204, 5.222, 5.456], [9.85, 6.064, 7.775], [5.639, 7.62, 9.919], [6.854, 2.006, 9.77], [2.017, 6.248, 13.251], [6.724, 6.075, 7.748], [6.461, 6.364, 9.299], [0.627, 4.274, 9.996], [3.387, 3.869, 10.232], [0.505, 2.743, 13.059], [9.876, 7.841, 5.809], [8.093, 5.905, 5.647], [5.64, 9.262, 11.966], [2.8, 4.302, 5.575], [1.184, 4.244, 7.649], [8.188, 6.566, 11.502], [6.189, 1.128, 10.98], [1.48, 6.589, 8.998], [1.925, 1.826, 9.668], [7.22, 3.565, 12.83], [4.681, 4.004, 9.262], [5.663, 5.092, 9.914], [3.598, 0.368, 7.86], [8.024, 10.09, 8.604], [1.445, 8.084, 9.764], [6.773, 6.853, 12.215], [4.524, 2.376, 6.171], [1.084, 0.961, 5.939], [5.212, 10.276, 5.855], [9.383, 9.387, 6.051], [9.491, 9.007, 10.91], [9.665, 2.712, 12.193], [3.642, 0.623, 11.967], [1.238, 4.073, 6.037], [2.177, 0.593, 8.649], [4.113, 4.438, 7.828], [5.769, 4.703, 14.701], [6.049, 7.687, 5.84], [1.973, 7.882, 11.241], [2.629, 0.649, 5.458], [8.186, 9.578, 10.131], [7.234, 4.171, 14.334], [6.734, 9.429, 7.841], [9.28, 9.691, 7.656], [1.032, 0.646, 7.527], [7.85, 3.146, 10.359], [1.753, 3.119, 12.06], [2.023, 9.549, 9.254], [10.432, 10.447, 5.358], [4.257, 4.004, 6.27], [5.441, 0.799, 13.636], [8.944, 5.183, 11.82], [10.247, -0.082, 13.334], [10.275, 10.146, 11.73], [0.467, 5.274, 8.669], [5.232, 0.325, 12.044], [9.084, 7.834, 11.997], [10.339, 8.32, 9.767], [6.55, 6.152, 6.154], [5.636, 9.405, 22.671], [8.102, 7.986, 21.328], [3.087, 9.528, 22.784], [0.883, 1.172, 13.548], [4.304, 2.675, 18.917], [0.354, 0.818, 20.75], [2.922, 2.594, 17.342], [0.11, 9.556, 22.827], [9.938, 0.982, 22.474], [4.428, 6.071, 18.798], [0.314, 7.837, 20.733], [1.542, 0.978, 17.046], [9.705, 4.319, 22.341], [9.691, 4.072, 16.644], [9.262, 0.888, 17.057], [9.433, 6.144, 18.386], [4.097, 8.306, 17.575], [0.36, 4.458, 20.655], [3.198, 6.186, 22.712], [8.126, 4.134, 21.157], [5.603, 1.093, 18.615], [0.702, 2.645, 22.621], [8.571, 6.012, 22.802], [6.858, 9.59, 21.101], [4.245, 6.956, 12.165], [1.844, 4.407, 17.206], [5.592, 4.462, 20.765], [2.924, 6.192, 17.479], [5.666, 0.93, 20.865], [5.657, 7.698, 18.611], [4.341, 7.868, 22.222], [2.031, 2.641, 21.095], [1.603, 7.589, 14.718], [2.854, 7.895, 20.808], [1.743, 9.592, 21.178], [6.767, 0.817, 16.908], [4.393, 0.682, 22.475], [0.158, 0.908, 18.564], [1.475, 6.238, 18.978], [9.763, 7.661, 22.379], [0.511, 6.071, 22.683], [5.556, 7.963, 20.599], [2.932, 4.433, 20.867], [7.568, 2.806, 15.24], [5.919, 1.372, 23.483], [5.592, 4.325, 18.745], [9.596, 2.712, 18.802], [8.789, 2.591, 23.183], [7.067, 5.96, 21.284], [0.177, 4.434, 18.439], [8.177, 0.501, 21.753], [1.612, 2.568, 19.027], [4.461, 4.569, 22.376], [8.268, 2.68, 17.186], [7.587, 9.186, 15.336], [1.539, 9.607, 18.949], [1.635, 7.838, 16.921], [3.618, 2.646, 22.545], [9.656, 8.451, 16.758], [6.944, 6.044, 19.295], [8.882, 0.57, 13.744], [5.69, 6.398, 22.658], [2.871, 0.777, 20.953], [1.825, 6.096, 21.114], [8.076, 9.611, 17.325], [9.416, 9.612, 18.954], [6.15, 3.924, 23.163], [4.062, 0.69, 17.379], [2.682, 9.712, 17.087], [7.27, 7.6, 17.456], [10.589, 7.915, 18.436], [6.979, 2.439, 22.243], [2.698, 9.539, 15.064], [6.927, 4.796, 17.181], [8.904, 7.647, 14.889], [6.874, 2.644, 18.737], [8.415, 5.28, 14.604], [2.594, 4.551, 14.392], [3.063, 2.622, 15.132], [3.072, 6.27, 15.502], [7.146, 0.69, 14.719], [5.669, 4.689, 16.176], [10.567, 6.382, 15.152], [3.127, 0.845, 13.949], [2.768, 6.937, 12.057], [7.85, 6.142, 17.962], [6.53, 9.706, 18.996], [9.908, 4.863, 15.182], [0.14, 9.015, 14.093], [4.404, 4.292, 16.982]]}, "run_times": ["melt and quench of 2 cells with the learned potential PET-MAD, 64 runs (162 atoms): 2,107 to 5,176 s each on 4 vCPUs (AMD EPYC, Intel Xeon).", "r²SCAN relaxation, 128 runs (162 atoms): 114 to 849 s each on 16 vCPUs (AMD EPYC, Intel Xeon).", "HSE06 single point, 4 runs (162 atoms): 663 to 802 s each on 16 vCPUs (Intel Xeon)."]}